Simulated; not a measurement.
{"material": "amorphous Si₄₀Al₃₆La₂₄ oxide", "family": "silicate glasses and oxynitrides", "design": {"base": "Si", "second": "La", "second_percent": 24, "third": "Al", "third_percent": 36, "fourth": null, "fourth_percent": 0, "nitrogen": 0}, "nominal_atomic_percent": {"Al": 13.33, "La": 8.89, "O": 62.96, "Si": 14.81}, "method": "One cell of this glass, which learned potentials quenched from the melt and DFT then relaxed. One cell's values scatter about the glass's. Springs kept the hot anions from pairing. So fast a quench leaves more disorder than a real glass has, and the composition may really crystallise or unmix. VASP then calculated the cells in r²SCAN+rVV10 at one k-point, without spin. A cell counts as relaxed if no force is over 0.15 eV/Å. A learned potential proposes how the ions follow a strain or a field, and directions in which it slides are pinned. That can leave one cell's modulus a fifth too high. The moduli are Voigt's averages, an upper bound. Neighbours are counted within 1.32 times the cation's usual distance to its three nearest anions, and their means are over the cations. The mean bond length averages each kind of bond's median. The formation energy is from the elements' crystals and molecules, whose runs had their own cutoff and k-meshes, with no correction. The electrons' responses are plain r²SCAN's. The spectrum is of independent electrons on a finer mesh, with the empty bands raised by HSE06's shift. Tauc's line is fitted where α is 30,000 to 200,000 per cm, and no gap is given where it ends well below the cells' lowest transitions. The index is at 633 nm, from ε∞ in a finite field, with that spectrum's dispersion.", "check_against_measurements": {"summary": "Against measurements on dense films and bulk glasses of oxides and oxynitrides, this method's mean error, and its root-mean-square error in a change, were: density 1% low and 5% (45 cases); Young's modulus 18% low and 21% (29 cases); index 1% high and 3% (34 cases); dielectric constant κ 3% low and 37% (76 cases); Tauc gap 13% low and 23% (31 cases, and 1 with no value). Over amorphous materials of all sorts, they were 1% high and 2% for 50 bond lengths, and 1% high and 13% for 53 coordination numbers. No formation energy or thermal conductivity was compared.", "properties": {"density": {"bar": "met", "least_change_taken_as_resolved": "12%"}, "Young's modulus": {"bar": "missed, with an error in a change of 21% (23% among films), against a bar of 11% and 64% for predicting no change", "least_change_taken_as_resolved": "26%"}, "refractive index": {"bar": "missed, with an error in a change of 4.1% among films, against a bar of 3.5% and 19% for predicting no change", "least_change_taken_as_resolved": "7%"}, "dielectric constant κ": {"bar": "missed, with an error in a change of 37% (45% among films), against a bar of 15% and 90% for predicting no change", "least_change_taken_as_resolved": "45%"}, "Tauc gap": {"bar": "missed, with an error in a change of 23%, against a bar of 9% and 39% for predicting no change", "least_change_taken_as_resolved": "26%"}, "mean bond length": {"bar": "missed, with an error in a change of 2.7% among films, against a bar of 2% and 22% for predicting no change", "least_change_taken_as_resolved": "4%"}, "mean coordination number": {"bar": "missed, with an error in a change of 13% (15% among films), against a bar of 10% and 69% for predicting no change", "least_change_taken_as_resolved": "17%"}}}, "atoms_in_the_cell": {"Al": 14, "La": 8, "O": 63, "Si": 15}, "density_g_per_cm3": 3.667, "youngs_modulus_gpa": 85.451, "mean_coordination": 4.757, "mean_bond_length_angstrom": 1.961, "formation_energy_ev_per_atom": -3.269, "static_dielectric_constant": 10.5, "refractive_index": 1.692, "tauc_gap_ev": 6.327, "bulk_modulus_gpa": 66.099, "shear_modulus_gpa": 33.261, "electronic_dielectric_constant": 2.821, "hse06_gap_between_levels_at_gamma_ev": 5.623, "failures": [], "structure_from_the_learned_potential": {"cubic_cell_side_angstrom": 10.998, "positions_angstrom": {"Al": [[6.996, 5.826, 8.779], [10.019, 5.075, 10.462], [0.382, 7.456, 0.642], [4.61, 6.55, 9.834], [7.946, 7.589, 2.502], [2.385, 5.016, 0.281], [3.865, 9.235, 9.119], [7.603, 6.943, 0.1], [5.3, 8.654, 3.635], [6.3, 1.836, 1.195], [2.665, 2.892, 2.996], [0.996, 3.853, 8.782], [0.703, 9.235, 3.339], [3.366, 8.117, 1.131]], "La": [[1.942, 1.416, 10.937], [7.749, 5.308, 5.526], [1.854, 0.4, 7.291], [9.707, 10.205, 0.473], [5.012, 5.332, 2.383], [8.948, 8.736, 7.455], [10.731, 4.567, 2.664], [5.799, 0.538, 5.4]], "O": [[2.538, 6.686, 5.978], [0.475, 6.28, 4.339], [10.488, 8.792, 4.582], [4.705, 10.395, 3.512], [5.712, 5.142, 4.622], [2.308, 0.667, 5.112], [5.994, 2.81, 5.725], [8.768, 0.409, 7.064], [7.892, 1.444, 0.484], [5.517, 3.328, 0.644], [8.399, 8.301, 0.899], [6.434, 0.45, 8.208], [6.767, 6.949, 7.252], [2.033, 3.873, 1.65], [7.126, 6.238, 1.649], [8.538, 10.369, 9.389], [5.574, 4.855, 9.373], [10.142, 4.083, 8.835], [3.085, 9.873, 1.407], [1.297, 2.125, 8.743], [4.066, 5.65, 0.269], [8.535, 6.001, 9.877], [3.99, 4.472, 6.472], [4.563, 7.704, 2.351], [6.336, 7.123, 9.893], [0.854, 10.471, 10.216], [3.078, 1.328, 2.239], [4.22, 0.963, 7.08], [3.917, 0.011, 9.427], [8.698, 3.896, 3.935], [10.962, 9.71, 7.831], [5.18, 2.318, 9.307], [2.882, 5.671, 3.516], [8.33, 1.351, 4.723], [1.64, 4.761, 7.505], [5.25, 0.473, 1.155], [10.347, 6.095, 0.931], [5.086, 8.11, 5.303], [9.343, 3.822, 0.555], [4.006, 8.165, 10.467], [9.526, 6.862, 6.128], [10.567, 1.487, 0.253], [3.618, 6.341, 8.388], [8.373, 2.135, 8.926], [6.761, 2.225, 2.871], [0.005, 8.081, 9.989], [9.078, 6.699, 3.585], [7.758, 4.524, 7.801], [4.972, 8.892, 7.86], [2.082, 8.266, 3.819], [9.339, 2.933, 6.599], [10.864, 1.055, 5.573], [7.015, 8.673, 3.413], [2.012, 6.903, 0.868], [0.876, 4.799, 10.306], [2.25, 9.094, 8.487], [1.072, 2.592, 3.75], [0.088, 8.762, 1.759], [3.179, 3.593, 10.243], [4.047, 3.244, 3.985], [7.043, 9.429, 6.384], [9.422, 2.072, 2.437], [0.559, 10.976, 3.206]], "Si": [[5.88, 8.298, 6.69], [2.146, 6.751, 4.405], [8.004, 0.603, 8.542], [4.818, 3.647, 10.18], [0.793, 9.246, 9.152], [10.168, 7.235, 4.693], [9.365, 1.438, 5.972], [4.041, 10.983, 2.111], [2.962, 5.592, 7.122], [8.219, 2.436, 3.478], [4.912, 0.958, 8.54], [0.988, 1.058, 4.306], [9.271, 2.246, 0.79], [8.884, 3.422, 8.092], [4.864, 3.879, 5.256]]}}, "structure_relaxed_by_dft": {"cubic_cell_side_angstrom": 10.974, "positions_angstrom": {"Al": [[6.98, 5.828, 8.757], [9.998, 5.074, 10.433], [0.375, 7.438, 0.633], [4.599, 6.548, 9.814], [7.942, 7.55, 2.505], [2.373, 5.017, 0.286], [3.852, 9.218, 9.102], [7.592, 6.941, 0.095], [5.288, 8.63, 3.631], [6.28, 1.824, 1.181], [2.667, 2.895, 2.995], [0.998, 3.847, 8.764], [0.71, 9.221, 3.32], [3.353, 8.105, 1.135]], "La": [[1.947, 1.405, 10.908], [7.732, 5.261, 5.532], [1.854, 0.387, 7.258], [9.673, 10.2, 0.5], [5.012, 5.312, 2.367], [8.936, 8.694, 7.437], [10.704, 4.56, 2.666], [5.775, 0.58, 5.368]], "O": [[2.54, 6.696, 5.966], [0.493, 6.267, 4.326], [10.473, 8.771, 4.567], [4.714, 10.374, 3.494], [5.69, 5.161, 4.622], [2.313, 0.633, 5.071], [6.013, 2.848, 5.733], [8.747, 0.393, 7.059], [7.87, 1.441, 0.472], [5.492, 3.319, 0.646], [8.381, 8.289, 0.913], [6.415, 0.428, 8.211], [6.741, 6.928, 7.233], [2.036, 3.874, 1.651], [7.116, 6.213, 1.638], [8.526, 10.322, 9.388], [5.562, 4.86, 9.352], [10.124, 4.062, 8.826], [3.057, 9.856, 1.412], [1.309, 2.118, 8.71], [4.058, 5.635, 0.265], [8.529, 6.016, 9.842], [3.96, 4.464, 6.472], [4.56, 7.691, 2.339], [6.32, 7.121, 9.876], [0.851, 10.433, 10.211], [3.092, 1.339, 2.235], [4.218, 0.987, 7.052], [3.886, 0.022, 9.394], [8.666, 3.875, 3.92], [10.93, 9.698, 7.812], [5.172, 2.326, 9.282], [2.897, 5.655, 3.511], [8.309, 1.325, 4.71], [1.604, 4.787, 7.49], [5.242, 0.451, 1.123], [10.321, 6.08, 0.936], [5.047, 8.112, 5.297], [9.307, 3.826, 0.546], [3.998, 8.158, 10.454], [9.511, 6.826, 6.118], [10.552, 1.502, 0.233], [3.604, 6.339, 8.378], [8.353, 2.118, 8.919], [6.731, 2.191, 2.866], [10.973, 8.042, 9.954], [9.076, 6.656, 3.574], [7.739, 4.514, 7.805], [4.963, 8.876, 7.855], [2.093, 8.26, 3.804], [9.31, 2.921, 6.583], [10.841, 1.042, 5.55], [7.005, 8.614, 3.435], [2.008, 6.89, 0.866], [0.874, 4.797, 10.285], [2.241, 9.069, 8.47], [1.076, 2.593, 3.746], [0.087, 8.738, 1.751], [3.16, 3.595, 10.208], [4.046, 3.22, 4.003], [7.033, 9.407, 6.371], [9.402, 2.045, 2.42], [0.544, 10.959, 3.168]], "Si": [[5.864, 8.284, 6.674], [2.155, 6.744, 4.393], [7.987, 0.582, 8.537], [4.801, 3.653, 10.154], [0.781, 9.22, 9.134], [10.154, 7.21, 4.685], [9.343, 1.417, 5.963], [4.035, 10.958, 2.098], [2.94, 5.599, 7.111], [8.197, 2.409, 3.464], [4.902, 0.965, 8.519], [0.986, 1.05, 4.282], [9.249, 2.25, 0.773], [8.862, 3.405, 8.084], [4.851, 3.89, 5.261]]}}, "run_times": ["melt and quench on the learned potential PET-MAD-S 1.6 (with VASP's single points, to correct its pressure), 6 runs (97 to 100 atoms): 2,957 to 5,355 s each on 4 vCPUs (AMD EPYC, Intel Xeon).", "r²SCAN+rVV10 relaxation in VASP, 6 runs (97 to 100 atoms): 351 to 977 s each on 16 vCPUs (AMD EPYC, Intel Xeon).", "r²SCAN response to a field in VASP, 4 runs (97 to 100 atoms): 1,304 to 2,013 s each on 16 vCPUs (AMD EPYC, Intel Xeon).", "r²SCAN+rVV10 force constants in VASP, 4 runs (97 to 100 atoms): 506 to 671 s each on 16 vCPUs (AMD EPYC, Intel Xeon).", "r²SCAN+rVV10 elastic constants in VASP, 6 runs (97 to 100 atoms): 828 to 1,638 s each on 16 vCPUs (AMD EPYC, Intel Xeon).", "HSE06 levels in VASP, 4 runs (97 to 100 atoms): 129 to 437 s each on 16 vCPUs (AMD EPYC, Intel Xeon).", "r²SCAN optical spectrum in VASP, 4 runs (97 to 100 atoms): 562 to 812 s each on 16 vCPUs (AMD EPYC, Intel Xeon)."]}